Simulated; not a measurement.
{"fragment": "CNC(CH2)NC", "formula": "C4H2N2", "covered_by": "CH*, 8 in the cell, or 7.9 a nm²", "face": "Ru(0001)", "about": "Part of a network of reactions for the thermal atomic layer deposition of Ru on itself. The slab was cut from the crystal at rev-vdW-DF2's lattice (a = 2.711, c = 4.276 Å), and is 6.4 Å thick, with its lowest 50% of atoms held. In rev-vdW-DF2's tests of this slab with Cl, CO and an adatom, a finer k-mesh than the energies' moved an energy of adsorption by up to 0.01 eV (0.5%), a wider cell (where the site was the same) by 0.01 eV (0.6%), and more held layers by 0.07 eV (3.3%), where the percentages are of those energies' mean size.", "method": "Plane-wave PAW DFT in our DFT code. rev-vdW-DF2 made the structures and vibrations, from starts that learned potentials proposed, and r²SCAN+rVV10, optB88-vdW and RPBE are single points on those structures. optB88-vdW is close kin to rev-vdW-DF2, so their agreement shows little. RPBE has no dispersion, so it binds large fragments too weakly, to the slab and to each other. A star marks what is adsorbed. Energies are electronic, with no zero-point energy unless they say so. PET-MAD ran with D3 dispersion. The slab is Ru64, with its lowest 32 atoms held, in a cell of 1.02 nm² by 25 Å, with a dipole correction. Its k-mesh is 2×2 shifted for structures and 3×3 shifted for energies, which are extrapolated from a Gaussian smearing of 0.2 eV. Each energy had a search for lower electronic states. rev-vdW-DF2's also tested for a magnet, and the other methods have spin only where it found one. In a bond or a structure the slab's atoms are marked (s) and the layer's (l), and z is from the slab's highest atom under the layer alone. Atoms count as bonded within 1.22 times the sum of their covalent radii plus 0.1 Å, and hollows of different stacking aren't told apart. Wavenumbers are with the slab held still, so by the reduced mass the stretch of a bond to one of its atoms is too low, by up to about half where that atom is much the lighter. The layer is held still too, so the stretch of a heavy atom's bond to one of its light atoms can be several times too low. The layer's copies are spectators, and whatever the equation names is added to them. Every structure has that same count, which stay whole on the slab but are arranged anew, and its energy is taken against the layer alone, as its own search arranged it, which needn't be the lowest way. What is added can squeeze the spectators into the rest of a small cell, which can cost more than on a wide face at this coverage. Only a metal atom that is added, bare or in a complex, may bond to spectators, and not if one of its ligands is their like. Any other bond to one counts as another species, and so as another step. Whether such a layer would form, or last at a process's temperature, isn't tested here.", "the_layer_alone_in_rev-vdW-DF2": {"copies_by_their_bonds": {"C to 3 Ru": 8}}, "known_errors": ["Against 9 binding energies of H, O and small molecules on Ru, Rh and Ir, derived from measurements, the mean absolute error was 0.33 eV (29% of the mean size) in rev-vdW-DF2, 0.49 (43%) in r²SCAN+rVV10, 0.33 (29%) in optB88-vdW and 0.29 (25%) in RPBE. In rev-vdW-DF2, all of them were too strong. RPBE's error is mostly that of NH₃ and two alkanes, which it binds too weakly or not at all. In rev-vdW-DF2, 7 differences between them of over 0.2 eV (0.61 on average) were 25% off, and 100% had the right sign. So rev-vdW-DF2 missed our pass mark (0.2 eV and 25%, with differences under 50% off and 85% right in sign). Trends between faces are barely tested. No measured case had a halogen, a precursor or a large ligand, or was on Mo or a compound.", "That check is of clean faces. Among spectators only two values were checked, water's binding among O on Ru and CO's barrier to burning among O on Rh (with 0.44 of a layer, against the measured 0.5), and the mean absolute error was 0.18 eV (20% of the mean size) in rev-vdW-DF2, 0.33 (37%) in r²SCAN+rVV10, 0.18 (21%) in optB88-vdW and 0.27 (30%) in RPBE. These are too few for a pass.", "A lower arrangement may exist. A fragment that is no step's reactant has seldom had such a start.", "Of 161 random states and tops on covered faces, a search twice as long from another seed found one lower by over 0.1 eV for 29 (18%), by 1.12 eV at most, and only a higher one for 25. It found one for 1 of the 2 that had none.", "In 14 random cases with no spin in the narrower cells, VASP's r²SCAN+rVV10 gave the saddles' heights over their two ends within 0.008 eV of this program's on average (1.0% of their mean size), and 0.04 eV at worst."], "search": "The learned potential PET-MAD relaxed 56 starts, and then 32 changes to the lowest. Some were set aside, as two spectators came within bonding distance (3 starts). Another learned potential relaxed the lowest again. DFT relaxed 5 of the proposed structures.", "reaction": "4 CH4(g) + 2 NH3(g) → CNC(CH2)NC* + 10 H2(g)", "its_energy_eV": {"covered": {"rev-vdW-DF2": 5.77, "r²SCAN+rVV10": 6.46, "optB88-vdW": 5.93, "RPBE": 8.24, "range": "2.47 eV, 37% of their mean size (0.69 eV without RPBE)", "signs": "agree"}, "clean": {"rev-vdW-DF2": 5.25, "r²SCAN+rVV10": 5.84, "optB88-vdW": 5.37, "RPBE": 7.41}}, "rise_from_the_clean_face_eV": {"rev-vdW-DF2": 0.52, "r²SCAN+rVV10": 0.62, "optB88-vdW": 0.56, "RPBE": 0.83, "range": "0.31 eV, 49% of their mean size (0.10 eV without RPBE)", "signs": "agree"}, "in_rev-vdW-DF2": {"bonded": "C to 3 Ru (×2); N to 1 Ru (×2); C to 1 Ru", "bonded_on_the_clean_face": "C to 3 Ru (×2); N to 1 Ru (×2); C to 1 Ru", "bonds_to_the_slab_Å": {"C1–Ru(s)": [2.0, 2.01, 2.1], "N2–Ru(s)": [2.19], "C4–Ru(s)": [2.28], "N7–Ru(s)": [2.19], "C8–Ru(s)": [2.0, 2.03, 2.06]}, "own_bonds_Å": {"C1–N2": 1.34, "N2–C3": 1.4, "C3–C4": 1.45, "C4–H5": 1.09, "C4–H6": 1.09, "C3–N7": 1.4, "N7–C8": 1.35}, "bader_charge_e": -1.21, "bader_charges_e": {"C1": 0.11, "N2": -1.06, "C3": 0.71, "C4": -0.13, "H5": 0.04, "H6": 0.05, "N7": -1.04, "C8": 0.1}, "work_function_eV": {"the_layer_alone": 4.47, "with_it": 4.48}, "wavenumbers_cm-1": "188 232 301 307 382 407 480 532 542 564 605 628 683 729 822 882 945 1167 1214 1252 1261 1401 3017 3104", "to_the_nearest_spectators_Å": ["C1–C(l) 2.69", "C8–C(l) 2.80", "C1–C(l) 2.83"], "structure_Å": "C1 0.00 0.00 1.19; N2 -1.02 -0.49 1.92; C3 -2.22 0.22 1.99; C4 -3.45 -0.52 2.09; H5 -3.34 -1.53 2.50; H6 -4.29 0.06 2.49; N7 -2.26 1.62 1.93; C8 -1.34 2.26 1.19; Ru(s) -1.32 -0.80 -0.23; Ru(s) 0.12 1.61 -0.02; Ru(s) 1.41 -0.76 -0.01; Ru(s) -3.93 -0.76 -0.12; Ru(s) -2.69 1.58 -0.21; Ru(s) -1.28 3.94 0.06; C(l) 1.31 -2.35 1.19; C(l) -2.74 4.69 1.24; C(l) 1.56 2.36 1.23"}, "run_times": ["a search for a fragment's layers with the learned potential PET-MAD (104 atoms): 704 s on 16 vCPUs (AMD EPYC).", "anneals by molecular dynamics, and relaxations with a learned potential, and not DFT (80 atoms): 97 s on one shared H100.", "relaxations with a learned potential, and not DFT, 2 runs (80 to 88 atoms): 1 to 2 s each on one shared H100.", "rev-vdW-DF2 relaxation of a slab in our DFT code, 10 runs (80 to 88 atoms): 40 to 221 s each on 16 vCPUs (AMD EPYC, Intel Xeon).", "rev-vdW-DF2 single point on a slab in our DFT code, with a search for lower electronic states, 6 runs (80 to 88 atoms): 26 to 757 s each on 16 vCPUs (AMD EPYC, Intel Xeon).", "a search for a fragment's poses with the learned potential PET-MAD (72 atoms): 233 s on 16 vCPUs (AMD EPYC).", "a search for a fragment's poses among spectators with the learned potential PET-MAD (88 atoms): 408 s on 16 vCPUs (Intel Xeon).", "r²SCAN+rVV10 single point on a slab in our DFT code, with a search for lower electronic states, 3 runs (80 to 88 atoms): 136 to 440 s each on 16 vCPUs (AMD EPYC, Intel Xeon).", "optB88-vdW single point on a slab in our DFT code, with a search for lower electronic states, 3 runs (80 to 88 atoms): 54 to 66 s each on 16 vCPUs (AMD EPYC).", "RPBE single point on a slab in our DFT code, with a search for lower electronic states, 3 runs (80 to 88 atoms): 45 to 257 s each on 16 vCPUs (AMD EPYC, Intel Xeon).", "rev-vdW-DF2 force constants of an adsorbate by finite differences in our DFT code, 2 runs (88 atoms): 409 to 684 s each on 16 vCPUs (AMD EPYC, Intel Xeon)."]}